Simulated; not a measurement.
{"formula": "Ti4PdAl5", "space_group": "P4/mmm", "property": "relaxed structure and formation energy", "method": {"name": "r²SCAN", "program": "dft", "known_error": "On alloys and other crystals with few anions or none in our tests, it missed measured formation enthalpies by 0.05 eV per atom and volumes by 1.5% on average. Its competing phases and elements may have used any of our builds. Put on one zero, their energies agreed within 0.13 meV per atom in nine of ten, but about one magnetic run in fifty ended in another state."}, "notes": ["A learned potential took the relaxation's first steps, and DFT finished it. No distortion of lower symmetry was looked for, except any that an order of spins or orbitals brings, so the crystal may be unstable against one.", "The hull is built from a list of measured and predicted phases of these elements, in the same method. Most of those were relaxed by a learned potential and then loosely by DFT, which in a few left the potential's cell as it was.", "In our tests the cohesive energies of 22 transition metals missed by 0.4 eV per atom on average, and a compound carries its elements' errors in proportion.", "The states at the Fermi level are averaged over about 0.1 eV.", "A label such as Ti1 counts that element's sites, in the structure's order.", "The formation energy is relative to ω-Ti (lower in r²SCAN than its usual form), fcc Pd (ferromagnetic in r²SCAN, unlike the real metal; the moments lower that metal by about 10 meV per Pd atom) and fcc Al.", "Our list of phases has no other structure of this formula, so none was compared."], "caution": "Some of these results are doubtful; see the notes after them.", "values": {"formation_energy_eV_per_atom": -0.537, "energy_above_hull_meV_per_atom": 16, "cohesive_energy_eV_per_atom": 4.62, "band_gap_eV": 0.0, "states_at_fermi_level_per_eV_per_atom": 0.64, "unenhanced_sommerfeld_coefficient_mJ_per_K2_per_mol_of_atoms": 1.51, "density_g_per_cm3": 4.57, "volume_Å3_per_atom": 15.73, "magnetic_order": "antiferromagnetic", "kind_of_order_is_decided_in_this_method": false, "net_moment_μB_per_formula_unit": 0.0, "dimensions_of_bonding": 3, "is_polar": false, "nearest_neighbours_Å": {"Pd–Al": 2.64, "Ti–Al": 2.81, "Al–Al": 2.85}, "neighbours": {"Ti1": "8 Al (4 at 2.81 and 4 at 2.86 Å) and 4 Ti at 2.85 Å [cuboctahedron]", "Ti2": "8 Al (4 at 2.84 and 4 at 2.85 Å) and 4 Ti at 2.85 Å [cuboctahedron]", "Pd": "8 Al at 2.64 Å and 4 Pd at 2.85 Å [cuboctahedron]", "Al1": "4 Al at 2.85 Å and 8 Ti at 2.85 Å [cuboctahedron]", "Al2": "4 Pd at 2.64 Å, 4 Ti at 2.81 Å and 4 Al at 2.85 Å [cuboctahedron]", "Al3": "8 Ti (4 at 2.84 and 4 at 2.86 Å) and 4 Al at 2.85 Å [cuboctahedron]"}, "shortest_distances_of_other_pairs_Å": {"Ti–Pd": 3.66}, "lowest_mixture_of_other_formulas": [{"formula": "Ti2PdAl3", "space_group": "P6_3/mmc", "share_of_atoms": 0.6, "formation_energy_eV_per_atom": -0.625, "structure_is_by_analogy": true}, {"formula": "TiAl", "space_group": "P4/mmm", "share_of_atoms": 0.4, "formation_energy_eV_per_atom": -0.444, "structure_is_from": "the Materials Project"}], "energy_above_that_mixture_meV_per_atom": 16}, "structure": {"cell": {"a": 2.847, "c": 19.417}, "sites": [["Ti", "2g", 0, 0, 0.1884], ["Ti", "2g", 0, 0, 0.3961], ["Pd", "1a", 0, 0, 0], ["Al", "1d", 0.5, 0.5, 0.5], ["Al", "2h", 0.5, 0.5, 0.0877], ["Al", "2h", 0.5, 0.5, 0.2927]], "relaxed_in": "r²SCAN", "before_relaxation": {"source": "a calculated one from the Alexandria database", "space_group": "P4/mmm", "cell": {"a": 2.859, "c": 19.43}, "sites": [["Ti", "2g", 0, 0, 0.1899], ["Ti", "2g", 0, 0, 0.3963], ["Pd", "1a", 0, 0, 0], ["Al", "1d", 0.5, 0.5, 0.5], ["Al", "2h", 0.5, 0.5, 0.0892], ["Al", "2h", 0.5, 0.5, 0.2937]]}}, "notes_on_the_results": {"notes": ["The relaxed crystal is itself among the listed phases, one from Alexandria.", "The magnetic order is undecided, since the lowest states are too close to rank with confidence. Only some starts reach its moments, and DFT often gives such a metal moments that the real one lacks, so this one's may not be real."]}, "run_times": {"relaxation_and_ground_state": ["The learned potential PET-MAD, first guess at the structure, which DFT may not use (10 atoms): 11 s on 4 vCPUs (AMD EPYC).", "r²SCAN single point, 12 runs: from 6 s (10 atoms, 288 k-points, light settings) to 59 s (20 atoms, 98 k-points, spin-polarised, light settings) on 4 vCPUs (AMD EPYC), summing to 3.4 min.", "r²SCAN single point, 10 runs (20 atoms, spin-polarised): from 11 s (121 k-points, light settings) to 45 s (288 k-points) on 16 vCPUs (AMD EPYC), summing to 3.5 min.", "r²SCAN relaxation, 4 runs: from 8 s (10 atoms, 576 k-points, 4 steps) to 54 s (20 atoms, 288 k-points, spin-polarised, 5 steps) on 16 vCPUs (AMD EPYC), summing to 95 s.", "r²SCAN single point with band energies (20 atoms, 288 k-points, bands at 96 k-points, spin-polarised): 35 s on 16 vCPUs (AMD EPYC).", "Together these used 1.8 vCPU-hours."]}}